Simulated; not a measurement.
{"formula": "Gd3BiO4Cl4", "space_group": "Amm2", "property": "magnetic ground state among collinear orders", "method": {"name": "r²SCAN", "program": "dft", "known_error": "On compounds whose moments are Gd's in our tests, it told rightly whether a magnet has a net moment or is an antiferromagnet in 74 of 88, and gave a net moment to 14 of the 68 antiferromagnets. Its competing phases and elements may have used any of our builds. Put on one zero, their energies agreed within 0.13 meV per atom in nine of ten, but about one magnetic run in fifty ended in another state."}, "notes": ["The moments are spins alone, and a site's is that within a sphere whose radius is about 0.4 of its atom's shortest bond.", "A label such as Gd1 counts that element's sites, in the structure's order.", "The values with spin–orbit coupling rest on a further run, with no atom moved and the spins started along c. All the others leave it out.", "With spin–orbit coupling a gap in r²SCAN is usually too narrow, so it needn't be nearer the real one than the gap without."], "caution": "Some of these results are doubtful; see the notes after them.", "values": {"magnetic_order": "ferrimagnetic", "kind_of_order_is_decided_in_this_method": false, "net_moment_μB_per_formula_unit": 7.0, "magnetisation_T": 0.38, "site_moments_μB": {"Gd1": -6.87, "Gd2": 6.86}, "with_spin_orbit": {"sizes_of_spin_moments_μB": {"Gd": 6.83}, "net_spin_moment_μB_per_formula_unit": 6.97}, "without_it_on_the_same_k_points": {"sizes_of_spin_moments_μB": {"Gd": 6.86}, "net_spin_moment_μB_per_formula_unit": 7.0}, "list_of_orders": [{"order": "spins opposed in all of the Gd1–Gd2 pairs at 3.66 Å, none at 5.40 Å, none of the Gd2–Gd2 pairs at 5.48 Å, none at 5.56 Å and all at 7.04 Å", "energy_meV_per_magnetic_atom": -2.2}, {"order": "the ground state's order (spins opposed in all of the Gd1–Gd2 pairs at 3.66 Å, all at 5.40 Å, none of the Gd2–Gd2 pairs at 5.48 Å, none at 5.56 Å and none at 7.04 Å)", "energy_meV_per_magnetic_atom": -2.1}, {"order": "spins opposed in half of the Gd1–Gd2 pairs at 3.66 Å, half at 5.40 Å, none of the Gd2–Gd2 pairs at 5.48 Å, none at 5.56 Å and none at 7.04 Å", "energy_meV_per_magnetic_atom": -2.1}, {"order": "parallel spins", "energy_meV_per_magnetic_atom": 0}]}, "structure": {"cell": {"a": 3.901, "b": 7.824, "c": 14.085}, "sites": [["Gd", "2a", 0, 0, 0], ["Gd", "4e", 0.5, 0.2464, 0.1716], ["Bi", "2a", 0, 0, 0.5052], ["O", "2b", 0.5, 0, 0.0863], ["O", "2b", 0.5, 0, 0.5864], ["O", "4d", 0, 0.247, 0.5859], ["Cl", "2a", 0, 0, 0.2617], ["Cl", "2a", 0, 0, 0.7606], ["Cl", "4e", 0.5, 0.2314, 0.8997]], "relaxed_in": "r²SCAN", "starting_structure": "a calculated one, made by putting other elements into a structure from the Materials Project or the Crystallography Open Database and relaxing it with the learned potential PET-OMat"}, "ground_state": {"method": "r²SCAN", "program": "dft", "energy_above_hull_meV_per_atom": 0}, "notes_on_the_results": {"notes": ["By their coarse meshes of k-points, the list's energies can be several meV off.", "The magnetic order is undecided, since the lowest states are too close to rank with confidence. One of them has opposed spins and no net moment, and the values are for another. Spins are opposed in all of the Gd1–Gd2 pairs at 3.66 Å and in none of the Gd2–Gd2 pairs at 3.86 Å.", "No state is clearly lower than this one, of those found from 12 collinear starts. The list's distances and energies, per Gd, are from rougher runs with fewer k-points, on the structure relaxed from parallel spins. With the full k-points, and relaxed only where that promised a gain, this state lies 2.1 meV per Gd below parallel spins. Relaxing this order promised next to no gain, so its structure is the one to which the parallel start relaxed. The list leaves out further states, from −2.0 up.", "Without spin–orbit coupling, a wide gap in r²SCAN of an oxide of Bi is typically within about 10% of the measured edge of absorption."]}}